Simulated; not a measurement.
{"formula": "Y2Pd4ZnSi3", "space_group": "P-4m2", "property": "electric field gradients and quadrupole couplings", "method": {"name": "r²SCAN", "program": "our DFT code", "known_error": "In our tests on 74 crystals, 83 quadrupole couplings of various elements lay typically 10% from the measured ones, and within 25% four times in five, though small ones can be far off."}, "notes": ["The gradients are for atoms at rest. Vzz is the tensor's principal value of largest size. A coupling is the size of eQVzz/h, for the isotope's tabulated quadrupole moment Q (Stone, IAEA, INDC(NDS)-0833, 2021). A site's number counts its element's sites in the structure's order."], "caution": "Some of these results are doubtful; see the notes after them.", "values": {"sites": {"Y": {"Vzz_1e21_V_per_m2": 2.72, "asymmetry": 0.37}, "Pd1": {"Vzz_1e21_V_per_m2": 0.12, "asymmetry": 0.0, "isotope": "105Pd", "quadrupole_coupling_size_MHz": 1.91, "highest_NQR_line_MHz": 0.573}, "Pd2": {"Vzz_1e21_V_per_m2": 1.04, "asymmetry": 0.0, "isotope": "105Pd", "quadrupole_coupling_size_MHz": 16.6, "highest_NQR_line_MHz": 4.99}, "Pd3": {"Vzz_1e21_V_per_m2": -5.1, "asymmetry": 0.89, "isotope": "105Pd", "quadrupole_coupling_size_MHz": 81.3, "highest_NQR_line_MHz": 21.9}, "Zn": {"Vzz_1e21_V_per_m2": -0.61, "asymmetry": 0.0, "Vzz_axis": "along c", "isotope": "67Zn", "quadrupole_coupling_size_MHz": 1.8, "highest_NQR_line_MHz": 0.539}, "Si1": {"Vzz_1e21_V_per_m2": -0.73, "asymmetry": 0.0}, "Si2": {"Vzz_1e21_V_per_m2": -0.66, "asymmetry": 0.81}}}, "structure": {"cell": {"a": 4.153, "c": 10.033}, "sites": [["Y", "2g", 0, 0.5, 0.2514], ["Pd", "1a", 0, 0, 0], ["Pd", "1b", 0.5, 0.5, 0], ["Pd", "2g", 0, 0.5, 0.6346], ["Zn", "1c", 0.5, 0.5, 0.5], ["Si", "1d", 0, 0, 0.5], ["Si", "2g", 0, 0.5, 0.8686]], "relaxed_in": "r²SCAN", "starting_structure": "a calculated one from the Alexandria database"}, "ground_state": {"method": "r²SCAN", "program": "our DFT code", "energy_above_hull_meV_per_atom": 34, "magnetic_order": "none"}, "notes_on_the_results": {"notes": ["The gradient at Pd1, Pd2 and Pd3 is what is left of large parts that cancel. In our repeats of gradients over 0.3 × 10²¹ V/m² that passed our other checks, our DFT code's and VASP's sizes differed by over a quarter at 3 of 36 sites of Pd and 12 of 55 of Pt.", "At Y, Pd1, Pd2, Pd3, Si1 and Si2, a coarser mesh of k-points may change the gradient by up to a quarter, or by 0.04 × 10²¹ V/m² where it is small.", "Where the asymmetry is near 1, Vzz's sign and axis say little."]}, "run_times": {"this_property": ["Our DFT code, r²SCAN single point with electric field gradients, 2 runs (10 atoms): 15 s (1,152 k-points) and 23 s (2,312 k-points) on 16 vCPUs (AMD EPYC)."]}}